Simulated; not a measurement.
{"formula": "CuUO4", "space_group": "P2_1/c", "property": "band gap", "method": {"name": "HSE06, without phonons or spin–orbit coupling, but for the values that name the coupling", "program": "dft", "known_error": "In our tests on nine magnetic oxides of copper, HSE06's gap was always wider than the measured one, by 1.4 eV on average."}, "notes": ["Whether the gap is direct is judged in the zone of the magnetic cell, which is twice as large as the crystal's primitive cell and folds its bands.", "Excitations within a partly filled d shell can absorb light far below this gap.", "That is with the moments along c, and is only an estimate, since a magnet's band edges may be other states in the two methods.", "The remaining notes are on the crystal's structure and ground state.", "r²SCAN can choose the wrong magnetic order, or give one to a crystal that really has none."], "values": {"band_gap_eV": 3.2, "gap_type": "indirect", "least_direct_gap_eV": 3.24, "band_gap_with_spin_orbit_eV": 3.11, "sizes_of_the_largest_moments_within_atomic_spheres_μB": {"Cu": 0.74}}, "structure": {"cell": {"a": 5.454, "b": 4.976, "c": 6.232, "beta": 111.58}, "sites": [["Cu", "2a", 0, 0, 0], ["U", "2d", 0.5, 0, 0.5], ["O", "4e", 0.1871, 0.2067, 0.4242], ["O", "4e", 0.3302, 0.6813, 0.6603]], "relaxed_in": "r²SCAN", "starting_structure": "a calculated one from the Materials Project"}, "ground_state": {"method": "r²SCAN", "program": "dft", "energy_above_hull_meV_per_atom": 9, "band_gap_eV": 1.19, "band_gap_with_spin_orbit_eV": 1.1, "magnetic_order": "antiferromagnetic"}, "notes_on_the_results": {"notes": ["The gap with spin–orbit coupling is HSE06's, less the 0.09 eV that the coupling takes from the gap in r²SCAN on this structure."]}, "run_times": {"this_property": ["HSE06 single point with band energies (24 atoms, 32 k-points, bands at 5 k-points, spin-polarised): 12 min on 16 vCPUs (AMD EPYC)."]}}